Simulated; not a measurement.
{"formula": "PuFeH5", "space_group": "Immm", "property": "band gap", "method": {"name": "HSE06, without phonons or spin–orbit coupling", "program": "dft", "known_error": "We have no test on such magnets, and in our tests on four magnetic dioxides of actinides HSE06 missed the measured gap by 0.3 eV on average."}, "notes": ["HSE06 can open a false gap in a magnetic chalcogenide, pnictide or intermetallic compound of V, Cr, Fe, Co or Ni that is really a metal, or make a real gap far too wide: in one of our tests three times the measured one.", "HSE06 with spin–orbit coupling isn't set up here for magnets.", "Spin–orbit coupling, which is left out, splits a partly filled f shell, and may change this gap markedly.", "Coordinates of k are in the reciprocal axes of the conventional cell.", "The remaining notes are on the crystal's structure and ground state.", "A partly filled 5f shell has several states in r²SCAN, and a calculation can end in one that is up to 0.1 eV per atom above the lowest, with another gap and another ranking of the magnetic orders. In our tests, r²SCAN's volumes for metals with moments on plutonium ran from 6% too small to 10% too large.", "The ground state's moments on plutonium are the spins alone, without the orbital moments that spin–orbit coupling brings. The real moments on plutonium, and their order, may be quite different, and in many such metals they vanish.", "DFT can miss strong correlation in the 5f bands of plutonium, so the real states at the Fermi level may be quite different.", "r²SCAN can give a metal moments that are too large, or that the real one lacks, and can choose the wrong order.", "r²SCAN puts the magnetic metals Cr, Fe and Co too low in energy beside many of their compounds, so this crystal's energy above the hull may be too high."], "caution": "Some of these results are doubtful; see the notes after them.", "structure": {"cell": {"a": 3.598, "b": 4.681, "c": 6.624}, "sites": [["Pu", "2a", 0, 0, 0], ["Fe", "2c", 0.5, 0.5, 0], ["H", "2d", 0.5, 0, 0.5], ["H", "8l", 0, 0.2463, 0.3375]], "relaxed_in": "r²SCAN", "starting_structure": "a calculated one from the Alexandria database"}, "values": {"band_gap_eV": 1.63, "gap_type": "direct", "valence_top_at": "zone-boundary point k = (0.5, 0.5, 0)", "conduction_bottom_at": "zone-boundary point k = (0.5, 0.5, 0)", "least_direct_gap_eV": 1.63, "band_gap_with_spin_orbit_eV": null}, "ground_state": {"method": "r²SCAN", "program": "dft", "energy_above_hull_meV_per_atom": 65, "band_gap_eV": 0.0, "band_gap_with_spin_orbit_eV": 0.0, "magnetic_order": "ferrimagnetic", "kind_of_order_is_decided_in_this_method": false}, "notes_on_the_results": {"notes": ["Both edges belong to the majority spin.", "HSE06's state is the lower of two that were found with the d or f orbitals filled differently, by 18 meV per atom.", "The structure was relaxed as a metal's, since r²SCAN leaves it no gap.", "The remaining notes are on the crystal's structure and ground state.", "The magnetic order is undecided, since the lowest states are too close to rank with confidence."]}, "run_times": {"this_property": ["HSE06 single point with band energies, 2 runs (7 atoms, 360 k-points, bands at 2 k-points, spin-polarised): 98 s to 2.5 min each on 16 vCPUs (Intel Xeon).", "PBEsol+U single point, 2 runs (7 atoms, 45 k-points, spin-polarised): 6 to 9 s each on 4 vCPUs (Intel Xeon).", "PBEsol+U search for the lowest filling of the orbitals (7 atoms, 45 k-points, spin-polarised, light settings): 84 s on 4 vCPUs (Intel Xeon).", "Together these used 72 vCPU-minutes."]}}